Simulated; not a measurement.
{"formula": "C14H10Au2CuN6", "space_group": "P2_1/c", "property": "Bader charges", "method": {"name": "r²SCAN+rVV10, with Bader's analysis of the density", "program": "our DFT code", "known_error": "In our tests on over 100 crystals, our DFT code's and VASP's mean charges of an element differed by 0.01 e in the median, and by about 0.3 e at most, in perchlorates, where our DFT code's match a calculation with all the electrons."}, "notes": ["Sites are numbered by element in the order of the structure's list, and are given only where an element's atoms differ by 0.05 e or more.", "A Bader charge is not an oxidation state: in a salt it's usually smaller, and in an alloy it also counts how the atoms share the space.", "Our own script averages the atoms' charges, and gives any maximum of the density on a bond between two like atoms of a non-metal or metalloid to those atoms.", "The values leave out spin–orbit coupling.", "The remaining notes are on the crystal's structure and ground state.", "Without a U, the gap in r²SCAN+rVV10 of a compound with moments on an open d shell can be several times too narrow.", "r²SCAN+rVV10 can choose the wrong magnetic order, or give one to a crystal that really has none."], "caution": "The crystal's structure or ground state is in some doubt; see the notes after the results.", "values": {"mean_charges_e": {"Cu": 1.24, "Au": 0.31, "C": 0.39, "N": -1.38, "H": 0.1}, "charges_of_unlike_sites_e": {"C1": 0.53, "C2": -0.02, "C3": 0.52, "C4": -0.02, "C5": -0.02, "C6": 0.89, "C7": 0.85, "N1": -1.32, "N2": -1.42, "N3": -1.4}, "mean_basin_volumes_Å3": {"Cu": 9.5, "Au": 29.1, "C": 10.7, "N": 17.4, "H": 6.1}}, "structure": {"cell": {"a": 7.236, "b": 13.611, "c": 8.166, "beta": 91.22}, "sites": [["Cu", "2a", 0, 0, 0], ["Au", "4e", 0.4533, 0.2511, 0.2337], ["C", "4e", 0.1153, 0.0869, 0.6923], ["C", "4e", 0.1864, 0.0914, 0.5361], ["C", "4e", 0.195, 0.5767, 0.2178], ["C", "4e", 0.27, 0.5775, 0.0634], ["C", "4e", 0.2649, 0.0078, 0.4701], ["C", "4e", 0.2679, 0.1629, 0.1312], ["C", "4e", 0.3564, 0.6652, 0.6595], ["N", "4e", 0.1185, 0.0042, 0.7805], ["N", "4e", 0.1584, 0.1097, 0.0755], ["N", "4e", 0.2406, 0.6184, 0.5972], ["H", "4e", 0.0508, 0.1499, 0.7487], ["H", "4e", 0.1773, 0.1594, 0.4676], ["H", "4e", 0.1939, 0.6415, 0.2948], ["H", "4e", 0.3288, 0.6448, 0.0163], ["H", "4e", 0.3189, 0.0083, 0.3474]], "relaxed_in": "r²SCAN+rVV10", "starting_structure": "a measured one from the Crystallography Open Database"}, "ground_state": {"method": "r²SCAN+rVV10", "program": "our DFT code", "energy_above_hull_meV_per_atom": 299, "magnetic_order": "ferromagnetic", "kind_of_order_is_decided_in_this_method": false}, "notes_on_the_results": {"notes": ["The basins leave out 5% of the cell, where the density is under 0.001 electrons per bohr³.", "The remaining notes are on the crystal's structure and ground state.", "Its volume ends 6% smaller than in the measured structure from which it began. The calculation leaves out thermal and zero-point expansion.", "The magnetic order is undecided, since the lowest states are too close to rank with confidence. The spins lie 7.2 Å or more apart and hardly couple, so they would be paramagnetic at all but the lowest temperatures."]}, "run_times": {"this_property": ["Our DFT code, r²SCAN+rVV10 single point with Bader charges (66 atoms, 48 k-points, spin-polarised): 2.0 min on 16 vCPUs (AMD EPYC)."]}}